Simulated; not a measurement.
{"formula": "V2O3F3", "space_group": "P1", "property": "band gap", "method": {"name": "HSE06, without phonons or spin–orbit coupling", "program": "dft", "known_error": "In our tests on seven magnetic oxides of Ti or V, HSE06's gap was 0.9 to 2.2 eV wider than the measured one."}, "notes": ["The least direct gap is taken within one spin.", "HSE06's band edges were sought on its k-mesh, at points where the ground state's bands lie at or near their edges, and where its own levels pointed to a narrower gap. So a place that symmetry doesn't fix is usually taken from those bands, and is only rough.", "Excitations within a partly filled d shell can absorb light far below this gap.", "Coordinates of k are in the reciprocal axes of the conventional cell.", "The remaining notes are on the crystal's structure and ground state.", "r²SCAN+U can choose the wrong magnetic order, or give one to a crystal that really has none.", "A U can give moments to a compound with one d electron that really has none, as it does the metal SrVO₃, and VO₂, whose ions really pair."], "caution": "The crystal's structure or ground state is in some doubt; see the notes after the results.", "structure": {"cell": {"a": 5.178, "b": 5.31, "c": 7.3, "alpha": 87.92, "beta": 89.1, "gamma": 89.82}, "sites": [["V", "1a", 0, 0, 0], ["V", "1a", 0.0071, 0.0899, 0.4665], ["V", "1a", 0.4883, 0.5782, 0.5012], ["V", "1a", 0.4985, 0.5092, 0.9669], ["O", "1a", 0.0997, 0.0467, 0.2516], ["O", "1a", 0.2452, 0.3349, 0.9541], ["O", "1a", 0.243, 0.7565, 0.5377], ["O", "1a", 0.6058, 0.5398, 0.752], ["O", "1a", 0.8197, 0.3333, 0.4528], ["O", "1a", 0.8239, 0.7543, 0.0344], ["F", "1a", 0.3131, 0.2522, 0.5373], ["F", "1a", 0.3277, 0.8295, 0.9536], ["F", "1a", 0.452, 0.5481, 0.2405], ["F", "1a", 0.7308, 0.2537, 0.0426], ["F", "1a", 0.7424, 0.8438, 0.4567], ["F", "1a", 0.9482, 0.049, 0.7407]], "relaxed_in": "r²SCAN+U (U = 1 eV on V)", "starting_structure": "a calculated one from the Materials Project"}, "values": {"band_gap_eV": 2.96, "gap_type": "indirect", "valence_top_at": "zone-boundary point k = (0, 0, 0.5)", "conduction_bottom_at": "near k = (0.29, −0.29, 0.06)", "least_direct_gap_eV": 3.02, "least_direct_gap_at": "near k = (0.29, −0.29, 0.06)", "sizes_of_the_largest_moments_within_atomic_spheres_μB": {"V": 0.73, "O": 0.12}}, "ground_state": {"method": "r²SCAN+U", "program": "dft", "energy_above_hull_meV_per_atom": 35, "band_gap_eV": 1.44, "magnetic_order": "ferromagnetic", "kind_of_order_is_decided_in_this_method": false}, "notes_on_the_results": {"notes": ["Both edges belong to the majority spin.", "The remaining notes are on the crystal's structure and ground state.", "Another structure of this formula, one from the Materials Project in space group P1 too but with its atoms arranged differently, lies 23 meV per atom below the crystal.", "The magnetic order is undecided, since the lowest states are too close to rank with confidence.", "The gap depends on the order: in r²SCAN+U and on the same k-points, another state, with opposed spins and no net moment, has a gap that is 0.08 eV wider."]}, "run_times": {"this_property": ["HSE06 single point with band energies (16 atoms, 32 k-points, bands at 5 k-points, spin-polarised): 55 s on 16 vCPUs (Intel Xeon)."]}}